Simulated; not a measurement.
{"formula": "Ag2MnTi2S6", "space_group": "P-31m", "property": "magnetic ground state among collinear orders", "method": {"name": "r²SCAN", "program": "dft", "known_error": "On insulators without a U in our tests, it told rightly whether a magnet has a net moment or is an antiferromagnet in 124 of 135, missed measured ordered moments by 0.4 μB on average, and gave an order to 9 of 22 that really have none. Its competing phases and elements may have used one too. Put on one zero, their energies agreed within 0.13 meV per atom in nine of ten, but about one magnetic run in fifty ended in another state."}, "notes": ["The moments are spins alone, and a site's is that within a sphere whose radius is about 0.4 of its atom's shortest bond."], "caution": "Some of these results are doubtful; see the notes after them.", "values": {"magnetic_order": "antiferromagnetic", "kind_of_order_is_decided_in_this_method": true, "net_moment_μB_per_formula_unit": 0.0, "site_moments_μB": {"Mn": [4.13, -4.13]}, "list_of_orders": [{"order": "the ground state's order (spins opposed in 2/3 of the Mn–Mn pairs at 6.16 Å and all at 6.40 Å)", "energy_meV_per_magnetic_atom": -1.5}, {"order": "spins opposed in 2/3 of the Mn–Mn pairs at 6.16 Å and none at 6.40 Å", "energy_meV_per_magnetic_atom": -0.7}, {"order": "parallel spins", "energy_meV_per_magnetic_atom": 0}, {"order": "spins opposed in none of the Mn–Mn pairs at 6.16 Å and all at 6.40 Å", "energy_meV_per_magnetic_atom": 3.6}]}, "structure": {"cell": {"a": 6.156, "c": 6.41}, "sites": [["Ag", "2c", "1/3", "2/3", 0], ["Mn", "1b", 0, 0, 0.5], ["Ti", "2d", "1/3", "2/3", 0.5], ["S", "6k", 0.3399, 0, 0.2846]], "relaxed_in": "r²SCAN", "starting_structure": "a calculated one from the Alexandria database"}, "ground_state": {"method": "r²SCAN", "program": "dft", "energy_above_hull_meV_per_atom": 30}, "notes_on_the_results": {"notes": ["By their coarse meshes of k-points, the list's energies can be several meV off.", "The crystal's relaxation moved far from the starting structure.", "The crystal's relaxation began in space group C2/m with 11 atoms in the primitive cell, and ended within 0.03 Å of the higher symmetry of space group P-31m.", "Spins are opposed in 2/3 of the Mn–Mn pairs at 6.16 Å and in all at 6.41 Å. The spins form alternating (1 −1 1) layers, 4.1 Å apart. With its spins parallel, the net moment is 5.00 μB per formula unit, which counts the spin outside the spheres too.", "This is the lowest state found from eight collinear starts. The list's distances and energies, per Mn, are from rougher runs with fewer k-points, on the structure relaxed from parallel spins. With the two compared states relaxed and with the full k-points, this state lies 1.4 meV per Mn below parallel spins.", "Calculated moments can open a gap as narrow as this crystal's in one that is really a metal, as r²SCAN's do in TaSe₂, though a real gap may also be wider."]}}